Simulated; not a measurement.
{"formula": "ZrRhAu", "space_group": "I4mm", "property": "relaxed structure and formation energy", "method": {"name": "r²SCAN", "program": "our DFT code", "known_error": "On alloys and other crystals with few anions or none in our tests, it missed measured formation enthalpies by 0.05 eV per atom and volumes by 1.5% on average. Its competing phases and elements may have used any of our builds. Put on one zero, their energies agreed within 0.13 meV per atom in nine of ten, but about one magnetic run in fifty ended in another state."}, "notes": ["A learned potential took the relaxation's first steps, and DFT finished it. No distortion of lower symmetry was looked for, except any that an order of spins or orbitals brings, so the crystal may be unstable against one.", "The values with spin–orbit coupling rest on a further run, with no atom moved. All the others leave it out. In our tests on six compounds, our DFT code and VASP differed by 0.01 eV per atom on average in the coupling's effect on the formation energy.", "The hull is built from a list of measured and predicted phases of these elements, in the same method. Most of those were relaxed by a learned potential and then loosely by DFT, which in a few left the potential's cell as it was.", "In our tests the cohesive energies of 22 transition metals missed by 0.4 eV per atom on average, and a compound carries its elements' errors in proportion.", "The states at the Fermi level are averaged over about 0.1 eV.", "The formation energy is relative to ω-Zr (lower in r²SCAN than its usual form), fcc Rh and fcc Au.", "Our list of phases has no other structure of this formula, so none was compared."], "caution": "Some of these results are doubtful; see the notes after them.", "structure": {"cell": {"a": 3.444, "c": 8.897}, "sites": [["Zr", "2a", 0, 0, 0], ["Rh", "2a", 0, 0, 0.3546], ["Au", "2a", 0, 0, 0.6756]], "relaxed_in": "r²SCAN", "before_relaxation": {"source": "a calculated one from the Alexandria database", "space_group": "I4mm", "cell": {"a": 3.473, "c": 8.958}, "sites": [["Zr", "2a", 0, 0, 0], ["Rh", "2a", 0, 0, 0.3538], ["Au", "2a", 0, 0, 0.6753]]}}, "values": {"formation_energy_eV_per_atom": -0.722, "energy_above_hull_meV_per_atom": 40, "cohesive_energy_eV_per_atom": 5.57, "band_gap_eV": 0.0, "states_at_fermi_level_per_eV_per_atom": 0.69, "unenhanced_sommerfeld_coefficient_mJ_per_K2_per_mol_of_atoms": 1.62, "density_g_per_cm3": 12.31, "volume_Å3_per_atom": 17.59, "magnetic_order": "none", "formation_energy_with_spin_orbit_eV_per_atom": -0.737, "band_gap_with_spin_orbit_eV": 0.0, "states_at_fermi_level_with_spin_orbit_per_eV_per_atom": 0.65, "dimensions_of_bonding": 3, "is_polar": true, "nearest_neighbours_Å": {"Zr–Rh": 2.76, "Rh–Au": 2.86}, "neighbours": {"Zr": "5 Rh (4 at 2.76 and 1 at 3.15 Å), 5 Au at 2.89 Å and 4 Zr at 3.44 Å", "Rh": "5 Zr (4 at 2.76 and 1 at 3.15 Å) and 5 Au (1 at 2.86 and 4 at 2.91 Å)", "Au": "5 Rh (1 at 2.86 and 4 at 2.91 Å), 5 Zr at 2.89 Å and 4 Au at 3.44 Å"}, "shortest_distances_of_other_pairs_Å": {"Rh–Rh": 3.44}, "lowest_mixture_of_other_formulas": [{"formula": "Zr2Rh3Au", "space_group": "P-3m1", "share_of_atoms": 0.5, "formation_energy_eV_per_atom": -0.814, "structure_is_by_analogy": true}, {"formula": "Zr2RhAu3", "space_group": "P4mm", "share_of_atoms": 0.5, "formation_energy_eV_per_atom": -0.711, "structure_is_from": "OQMD"}], "energy_above_that_mixture_meV_per_atom": 40}, "notes_on_the_results": {"notes": ["In a separate calculation of its elastic constants at 0 K, a strain lowered the structure's energy, so it came out mechanically unstable. These values are for it undistorted.", "No lower state came from starting with parallel or opposed spins."]}, "run_times": {"relaxation_and_ground_state": ["The learned potential PET-MAD, first guess at the structure, which DFT may not use (3 atoms): 26 s on 4 vCPUs (Intel Xeon).", "Our DFT code, r²SCAN single point, 8 runs: from 5 s (3 atoms, 576 k-points, light settings) to 21 s (6 atoms, 288 k-points, spin-polarised, light settings) on 4 vCPUs (AMD EPYC), summing to 96 s.", "Our DFT code, r²SCAN relaxation (3 atoms, 800 k-points, 5 steps): 11 s on 4 vCPUs (AMD EPYC).", "Our DFT code, r²SCAN relaxation (3 atoms, 4,000 k-points, 5 steps): 16 s on 16 vCPUs (AMD EPYC).", "Our DFT code, r²SCAN single point with band energies (3 atoms, 864 k-points, bands at 348 k-points): 18 s on 4 vCPUs (AMD EPYC).", "Our DFT code, r²SCAN single point with density of states (3 atoms, 3,087 k-points): 17 s on 4 vCPUs (AMD EPYC).", "Our DFT code, r²SCAN+SOC single point with density of states (3 atoms, 3,087 k-points): 17 s on 16 vCPUs (AMD EPYC).", "Together these used 20 vCPU-minutes."]}}